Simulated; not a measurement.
{"formula": "Rb2IF", "space_group": "P4/nmm", "property": "orbital make-up of the electronic states", "method": {"name": "r²SCAN+rVV10, with Löwdin's projections of the states", "program": "our DFT code", "known_error": "In our tests on 61 crystals, our DFT code and VASP agreed within 0.05 eV on a centre and 1 point on a share nine times in ten, but another choice of orbitals often changes a share by 10 to 60% of itself, and typically moves a centre by 0.1 eV, or by 0.3 for an early metal's d and 0.7 for a metal's p."}, "notes": ["Our DFT code projects the states on free atoms' orbitals, made orthogonal by Löwdin's method, and our own script averages over energy, so counts and shares are approximate.", "A shell's centre is the mean energy of the middle 80% of its filled states, over all its element's atoms, and its marks are the means around their 10% and 90% points. Its count includes its share of the bonds, so a formally empty shell has one too.", "What a shell has below the lowest energy that is counted, as in the 2s bands of N, O and F, is left out, so its count can be short.", "Energies are from the valence-band top, and states are counted down to −12 eV, or −17 for Rb 4p. A shell may have gaps between its marks, so its centre is a mean and needn't be a level. Weight in a distant band can pull a mark far out, and the centre too.", "The shares of the highest filled and the lowest empty state are means over any states that are degenerate with them. Those within 0.3 eV can differ, since a flatter band nearby can outweigh that state.", "These states are calculated without spin–orbit coupling, which would split I 5p and Rb 4p.", "The remaining notes are on the crystal's structure and ground state.", "The gap of a halide in r²SCAN+rVV10 is typically 25 to 35% too narrow, by our tests.", "With spin–orbit coupling a gap in r²SCAN+rVV10 is usually too narrow, so it needn't be nearer the real one than the gap without."], "caution": "Some of these results are doubtful; see the notes after them.", "structure": {"origin_choice": 2, "cell": {"a": 5.195, "c": 10.253}, "sites": [["Rb", "2a", 0.75, 0.25, 0], ["Rb", "2c", 0.25, 0.25, 0.3387], ["I", "2c", 0.25, 0.25, 0.7], ["F", "2c", 0.25, 0.25, 0.085]], "relaxed_in": "r²SCAN+rVV10", "starting_structure": "a calculated one from the Alexandria database"}, "values": {"filled_shells": {"Rb 4p": {"electrons_per_atom": 6.0, "centre_eV": -8.72, "lower_mark_eV": -9.1, "upper_mark_eV": -8.2}, "I 5p": {"electrons_per_atom": 5.7, "centre_eV": -0.29, "lower_mark_eV": -0.7, "upper_mark_eV": -0.1}, "F 2p": {"electrons_per_atom": 5.9, "centre_eV": -1.24, "lower_mark_eV": -1.5, "upper_mark_eV": -1.0}}, "shares_within_0.3_eV_of_the_valence_band_top_percent": {"I 5p": 94, "F 2p": 3, "the rest": 2}, "shares_within_0.3_eV_of_the_conduction_band_bottom_percent": {"I 5p": 3, "the rest": 97}, "shares_of_the_highest_filled_state_percent": {"I 5p": 98, "F 2p": 1, "the rest": 1}, "shares_of_the_lowest_empty_state_percent": {"I 5p": 1, "the rest": 99}}, "ground_state": {"method": "r²SCAN+rVV10", "program": "our DFT code", "energy_above_hull_meV_per_atom": 0, "magnetic_order": "none"}, "notes_on_the_results": {"notes": ["The highest energy at which Rb 4p holds most of the states is −7.93 eV, and the next band begins 6.35 eV above that.", "The rest of the states lies in shells that aren't named, such as most elements' outer s, or in no orbital, as between the atoms. At the conduction-band bottom it is so large that the named shells are a poor description. Most metals' empty p shells aren't projected on, so their neighbours' counts and shares take in part of that weight."]}, "run_times": {"this_property": ["Our DFT code, r²SCAN+rVV10 single point with density of states (8 atoms, 75 k-points, 726-point k-mesh for the density of states): 16 s on 16 vCPUs (Intel Xeon)."]}}